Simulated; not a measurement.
{"title": "A matched pair for the selective deposition of TiN: TiBr₄, with SiMe₃(NMe₂) as the inhibitor, on Cu(111) and on SiO₂", "precursor": "TiBr₄ [titanium tetrabromide]", "inhibitor": "SiMe₃(NMe₂) [(dimethylamino)trimethylsilane]", "co-reactant": "NH₃ [ammonia]", "series": ["Selective deposition: TiBr₄ [titanium tetrabromide], after SiMe₃(NMe₂) [(dimethylamino)trimethylsilane], on two surfaces. The first is each member in turn, and the second is amorphous SiO₂ with 4.1 OH per nm²", "Selective deposition: each precursor, after SiMe₃(NMe₂) [(dimethylamino)trimethylsilane], on two surfaces. The first is bare Cu(111), and the second is amorphous SiO₂ with 4.1 OH per nm²"], "method": "Plane-wave PAW DFT, on periodic slabs. Learned potentials quenched any glass and proposed the poses and paths, and r²SCAN+rVV10 refined the lowest, so it gives the structures, bond lengths and charges. The other functionals' energies are single points on those structures, with hybrids only where the slab has a gap. A lower pose or path may exist, and only a few sorts of first reaction were searched. On a layer those were up to three sorts at what is left of the surface, and one attack on the inhibitor.", "known_errors": "Such calculations failed our test of whether they predict a measured selectivity. A kinetic rule, which we fixed beforehand, turned their energies into a call of growth on one surface, on the other, or with no selectivity. It was right for 22 of 50 published cases (44%), where always saying “no selectivity” is right for 25. Of the 25 selective cases it got 6 and had 3 backwards, and it called 9 of the other 25 selective. Where all the functionals agreed it was right for 19 of 38. On 24 further cases it got 11, as does that same guess. This tests the slabs, the energies and that rule together, and says nothing of any one energy's accuracy. The simpler comparisons of rates that are given here weren't tested themselves, and neither they nor the methods' agreement should be read as a forecast of whether or where a film grows. Each surface is one small, ideal patch, which is taken to stay as it is. A rate is that of the most reactive site that was found, however scarce, so a face with few such sites can seem as reactive as one with many. Steps, grain boundaries, dirt, later reactions, the precursor's decomposition in the gas and the growth of nuclei are left out, so a ratio of first steps' rates isn't a film's selectivity. This method's transition states missed our check against measurements: r²SCAN+rVV10 put 18 of 19, mostly of small molecules on silicon and metals, lower against the gas than experiments do, and was off by 0.38 eV on average (76% of their mean size, or 3.7 decades in a rate at 250 °C), and rev-vdW-DF2 by 0.30 eV (59%). A second check judged r²SCAN+rVV10's mean errors by pass marks that we fixed beforehand. Its measurements are mostly of small molecules, and its desorptions mostly of weakly bound ones, near 200 K. The 55 free-energy barriers to desorption from metals were 22% off, mostly too high, which passes, but is no better than guessing one value for all (rev-vdW-DF2 was 30% off, mostly too low, and misses). Without Au and Ag r²SCAN+rVV10's error is 32%, which would miss. The 31 on bare oxides and graphite were 18% off, which passes (rev-vdW-DF2 was 29% off, and misses). The 20 prefactors of desorption were 1.5 decades off, mostly too high, which only just passes, but is no better than guessing one value for all. The 16 free-energy barriers to a first reaction on metals were 26% off, mostly too low, which misses (rev-vdW-DF2 was 26% off, mostly too low, and misses). The 14 free-energy barriers to a layer's decomposition on metals were 51% off, mostly too high, which misses, and is no better than guessing one value for all (rev-vdW-DF2 was 50% off, and misses). The worst was four times too high, in a perfect layer that left its fragments no free site, and 3 more layers gave no value. The 10 chances that a precursor reacts at a collision were 4.2 decades off, too high in 8, which misses, and is no better than guessing one value for all (rev-vdW-DF2 was 4.0 decades off, too high in 8, and misses). About half of those references are our estimates from the dose that saturates a face, whereas the calculation is for its best site. The 12 chances that H₂ or CH₄ reacts at a collision with a metal were 1.6 decades off, too high in 12, which passes (rev-vdW-DF2 was 1.0 decades off, too high in 10, and passes). The 43 full layers' densities were 27% off, which misses. On metals the outcome was right for 42 of 43 molecules that react on heating, and 18 of 27 that leave whole, which misses. Another 5 of its slowest cases hadn't ended. No rate was checked for a precursor of Mo, Ru or Hf, on a native oxide, or for any precursor on a layer. The SiO₂ slab isn't in its lowest form. The values here count from the slab as it was prepared, unless they say otherwise.", "definitions": "Energies are electronic ones, in eV, with no zero-point term. A binding energy, a top and a reaction energy count from the surface and the molecule apart, and are negative where they lie lower. A reaction's top is its highest saddle, or what stands in for one, and its products may lie higher still. Its barrier is that top above the whole molecule's bound state, as it's given. No barrier was searched between that state and the gas or a path's start, so the desorption barrier is taken as the binding's size. A reaction's values are those of the site where its path was followed, and its product may lie lower at another. A table of the fastest reaction's rates takes each method's own fastest at each temperature. But on a layer each reaction's way in from the gas was followed too, and gives the top where it's the harder step. A layer's loss counts from the intact layer, with any co-reactant apart. It's that of one of the better-held molecules, so a weaker one may go sooner, and the last ones later. A method that has no value for it is given r²SCAN+rVV10's in the fates. Those and the uptakes are a freshly dosed layer's, before any co-reactant. A star marks what is bound to the surface, and ·H a molecule or ligand that has taken up a hydrogen.", "rates": {"about": "Rates are by transition-state theory, from each named method's energies on r²SCAN+rVV10's structures, with a value for each temperature. The spread is the range of the methods' logarithms. rev-vdW-DF2 and optB88-vdW are close kin, so their agreement shows little. Gases are ideal, with their translation, rigid rotation, symmetry number and spin. Calculated vibrations are r²SCAN+rVV10's harmonic ones, of the whole molecule and of the surface's light atoms that it engages. A small imaginary one counts as real, and any under 50 cm⁻¹ is raised to that. Vibrations from the clean face are r²SCAN+rVV10's harmonic ones for the same sort of state without the inhibitor, so they leave out any entropy that crowding takes. Estimated vibrations come from a rule of ours, which turns a gas's rigid motions into soft vibrations and is fitted to calculated ones, so their prefactors are only typical ones. On 919 calculated states, most of them outside that fit, it misses the free energy's thermal part by 12% on average (about 13-fold in a rate at 280 °C), and by far more with bulky ligands, so it's shifted to match a like calculated state where there is one. Every site is taken to cover 0.2 nm², to match the calculated one, to ignore its neighbours and to trap each molecule that strikes it while it's empty. Desorption follows from that by detailed balance. “At once” marks a constant over kT/h, about 10¹³ s⁻¹, where this theory fails and no spread is given. A reaction's rate is how fast an unreacted site is converted for good, if that were its only reaction. A product can fall back until its by-product leaves, or until a further step uses it up, which is assumed to take a second. Only the time that a site spends unreacted is counted, so a rate can exceed that step's. A layer's group that leaves as a molecule counts as lost only once it's in the gas. An H atom that splits off an arriving molecule on a metal is assumed not to return. The rate includes the wait for a molecule, so it can't exceed the collisions, and methods that all reach that limit may still differ on the barrier. Tunnelling, other conformers and a weakly bound molecule's free gliding are left out, so the spread isn't the whole error. These are single steps on an ideal face, and not rates of growth.", "celsius": [250, 400, 550], "pressures_Pa": {"precursor": 10, "inhibitor": 100, "co-reactant": 100}}, "surfaces": {"Cu(111)": {"is": "bare Cu(111)", "work_function_eV": {"r²SCAN+rVV10": 4.93}}, "SiO₂": {"is": "amorphous SiO₂ with 4.1 OH per nm²", "note": "This is one patch of 1.5 nm² of one glass, whose sites differ from each other and from other patches'. It has strained small rings, and hollows about 5 Å deep.", "its_form_here": "These are the values of another form of the surface, 0.02 eV below the prepared one in r²SCAN+rVV10, to which it relaxed once a molecule was taken off.", "slab's_band_edges_from_the_vacuum_eV": {"r²SCAN+rVV10": {"highest_filled": -7.92, "lowest_empty": -1.74}, "HSE06-D3(BJ)": {"highest_filled": -8.86, "lowest_empty": -1.55}}}}, "precursor_on_the_clean_surfaces": {"Cu(111)": {"cell": "0.88 nm², 64 atoms before the gas, 4×4 k-points and 510 eV", "whole_molecule": {"held_by": "1 bond between its Ti and the face's Cu and 6 bonds between its Br and the face's Cu", "shortest_distances_Å": {"its Ti to the face's Cu": 2.32, "its Br to the face's Cu": 2.55}, "its_most_stretched_bond": "Ti–Br, by 11%", "bader_charge_of_the_bound_molecule_e": -0.5, "binding_energy_eV": {"r²SCAN+rVV10": -1.97, "rev-vdW-DF2": -1.31, "optB88-vdW": -1.33, "spread": "0.66 eV (34%)"}, "vibrations": "calculated", "desorption": {"log10_prefactor_per_second_at_400_C": 16.6, "log10_rate_constant_per_second": {"r²SCAN+rVV10": [-1.0, 3.0, 5.4], "rev-vdW-DF2": [5.3, 7.8, 9.4], "optB88-vdW": [5.1, 7.7, 9.3], "spread": [6.3, 4.8, 4.0]}}}, "fastest_reaction_by_r²SCAN+rVV10_at_400_C": {"equation": "TiBr₄ → TiBr₃* + Br*", "doubts": ["Some of these results are doubtful; see the notes after them."], "sort": "scission of its Ti–Br bond", "lengths_at_its_top_Å": {"Ti–Br, parting": 3.02}, "bader_charge_of_the_gas's_atoms_at_its_end_e": -0.39, "barrier_eV": {"r²SCAN+rVV10": 0.13, "rev-vdW-DF2": 0.13, "optB88-vdW": 0.13, "spread": "0.00 eV (0%)"}, "top_eV": {"r²SCAN+rVV10": -1.84, "rev-vdW-DF2": -1.18, "optB88-vdW": -1.21, "spread": "0.66 eV (36%)"}, "reaction_energy_eV": {"r²SCAN+rVV10": -1.98, "rev-vdW-DF2": -1.34, "optB88-vdW": -1.38, "spread": "0.64 eV (32%)"}, "vibrations": "calculated", "log10_prefactor_per_second_at_400_C": 12.6, "notes_on_the_results": {"doubts": ["By r²SCAN+rVV10 at 400 °C its product mostly falls back, so its rate rests on the assumed further step, and would be higher if that is quicker, as when its parts move apart on the metal or one of them desorbs.", "A path with a saddle 0.15 eV lower was passed over, for its poorer product or its other stages."]}}, "log10_rate_of_the_fastest_reaction_per_site_per_second": {"r²SCAN+rVV10": [0.7, 0.6, -0.8], "rev-vdW-DF2": [-0.4, -3.0, -4.7], "optB88-vdW": [0.0, -2.7, -4.4], "spread": [1.1, 3.6, 3.9]}}}, "inhibitor_on_the_clean_surfaces": {"Cu(111)": {"cell": "0.88 nm², 64 atoms before the gas, 4×4 k-points and 510 eV", "whole_molecule": {"held_by": "no bond or hydrogen bond, going by distances", "shortest_distances_Å": {"its N to the face's Cu": 2.36}, "its_most_stretched_bond": "Si–N, by 4%", "bader_charge_of_the_bound_molecule_e": 0.0, "binding_energy_eV": {"r²SCAN+rVV10": -0.93, "rev-vdW-DF2": -0.66, "optB88-vdW": -0.81, "spread": "0.27 eV (29%)"}, "vibrations": "calculated", "desorption": {"log10_prefactor_per_second_at_400_C": 17.7, "log10_rate_constant_per_second": {"r²SCAN+rVV10": [9.7, 11.5, 12.6], "rev-vdW-DF2": [12.4, "at once", "at once"], "optB88-vdW": [10.9, 12.5, "at once"], "spread": [2.7, null, null]}}}, "fastest_reaction_by_r²SCAN+rVV10_at_400_C": {"equation": "SiMe₃(NMe₂) → C₅H₁₄NSi* + H*, by C–H scission", "doubts": ["Some of these results are doubtful; see the notes after them."], "sort": "scission of one of its C–H bonds", "lengths_at_its_top_Å": {"C–H, parting": 2.1}, "bader_charge_of_the_gas's_atoms_at_its_end_e": -0.26, "barrier_eV": {"r²SCAN+rVV10": 0.96, "rev-vdW-DF2": 0.87, "optB88-vdW": 0.94, "spread": "0.09 eV (9%)"}, "top_eV": {"r²SCAN+rVV10": 0.03, "rev-vdW-DF2": 0.21, "optB88-vdW": 0.13, "spread": "0.18 eV"}, "reaction_energy_eV": {"r²SCAN+rVV10": -0.37, "rev-vdW-DF2": -0.09, "optB88-vdW": -0.17, "spread": "0.28 eV (76%)"}, "vibrations": "calculated", "log10_prefactor_per_second_at_400_C": 13.3, "notes_on_the_results": {"doubts": ["By r²SCAN+rVV10 at 400 °C its H could return within a second, so its rate holds only if that H is carried off."]}}, "log10_rate_of_the_fastest_reaction_per_site_per_second": {"r²SCAN+rVV10": [0.7, 0.7, 0.7], "rev-vdW-DF2": [-1.0, -0.7, -0.4], "optB88-vdW": [-0.2, -0.1, 0.1], "spread": [1.7, 1.4, 1.1]}, "other_reactions": [{"equation": "SiMe₃(NMe₂) → SiMe₃* + NMe₂*", "r²SCAN+rVV10": {"top_eV": 0.87, "reaction_energy_eV": -0.45}, "notes_on_the_results": {"doubts": ["At 400 °C its product mostly falls back."]}}]}, "SiO₂": {"cell": "1.45 nm², 101 atoms before the gas, 1×1 k-points and 540 eV", "whole_molecule": {"shortest_distances_Å": {"its N to the face's H": 1.61}, "its_most_stretched_bond": "Si–N, by 3%", "bader_charge_of_the_bound_molecule_e": 0.12, "binding_energy_eV": {"r²SCAN+rVV10": -1.08, "rev-vdW-DF2": -1.06, "optB88-vdW": -1.3, "HSE06-D3(BJ)": -1.18, "ωB97M-V": -1.06, "spread": "0.24 eV (22%)"}, "vibrations": "calculated", "desorption": {"log10_prefactor_per_second_at_400_C": 18.2, "log10_rate_constant_per_second": {"r²SCAN+rVV10": [8.8, 10.9, 12.2], "rev-vdW-DF2": [9.0, 11.1, 12.4], "optB88-vdW": [6.7, 9.3, 10.9], "HSE06-D3(BJ)": [7.9, 10.2, 11.7], "ωB97M-V": [9.1, 11.1, 12.4], "spread": [2.4, 1.8, 1.5]}}}, "fastest_reaction_by_r²SCAN+rVV10_at_400_C": {"equation": "O–H* + SiMe₃(NMe₂) → O–SiMe₃* + HNMe₂", "doubts": ["Some of these results are doubtful; see the notes after them."], "sort": "exchange of its NMe₂ with the face's O–H", "lengths_at_its_top_Å": {"O–H, parting": 2.16, "H–N, forming": 1.02, "Si–O, forming": 1.93}, "barrier_eV": {"r²SCAN+rVV10": 0.45, "rev-vdW-DF2": 0.48, "optB88-vdW": 0.43, "HSE06-D3(BJ)": 0.54, "ωB97M-V": 0.38, "spread": "0.16 eV (36%)"}, "top_eV": {"r²SCAN+rVV10": -0.64, "rev-vdW-DF2": -0.59, "optB88-vdW": -0.87, "HSE06-D3(BJ)": -0.64, "ωB97M-V": -0.68, "spread": "0.28 eV (44%)"}, "reaction_energy_with_the_by_product_in_the_gas_eV": {"r²SCAN+rVV10": -0.99, "rev-vdW-DF2": -0.92, "optB88-vdW": -1.02, "HSE06-D3(BJ)": -1.01, "ωB97M-V": -1.0, "spread": "0.10 eV (10%)"}, "desorption_barrier_of_the_by_product_eV": {"r²SCAN+rVV10": 0.51, "rev-vdW-DF2": 0.47, "optB88-vdW": 0.66, "HSE06-D3(BJ)": 0.54, "ωB97M-V": 0.54, "spread": "0.19 eV (37%)"}, "vibrations": "calculated", "log10_prefactor_per_second_at_400_C": 12.1, "notes_on_the_results": {"doubts": ["An approximate top stands in for its transition state, so its rate is rough.", "Its top is a saddle that a separate search of ours found, and wasn't converged again here."]}}, "log10_rate_of_the_fastest_reaction_per_site_per_second": {"r²SCAN+rVV10": [3.3, 2.4, 1.7], "rev-vdW-DF2": [2.8, 2.0, 1.4], "optB88-vdW": [5.1, 4.1, 3.2], "HSE06-D3(BJ)": [3.3, 2.3, 1.7], "ωB97M-V": [3.7, 2.6, 2.0], "spread": [2.3, 2.1, 1.8]}}}, "inhibitor_layers": {"Cu(111)": {"form": "a layer of SiC₅H₁₄N from SiMe₃(NMe₂), held by C–Cu bonds (SiMe₃(NMe₂) → SiC₅H₁₄N* + ½ H₂)", "height_Å": 6.2, "bonds_to_the_face": {"C–Cu": {"for_each_molecule": 1.5, "mean_Å": 2.17}, "N–Cu": {"for_each_molecule": 0.2, "mean_Å": 2.19}}, "share_of_the_face_hidden_from_above": 0.98, "widest_opening_from_above_Å": 0.5, "widest_opening_with_one_missing_Å": 5.2, "energy_of_adding_the_first_eV": {"r²SCAN+rVV10": -0.1, "rev-vdW-DF2": 0.21, "optB88-vdW": 0.15, "spread": "0.31 eV (310%)"}, "notes_on_the_results": {"doubts": ["By r²SCAN+rVV10 this form wouldn't be taken up in 100 s at 100 Pa and then stay for a second, between 100 and 300 °C, so the layer may not form.", "At 200 °C, with the inhibitor at 100 Pa and what it gives off at 0.1 Pa, this layer's free energy is about 2.2 eV a cell above that of the clean face, by r²SCAN+rVV10 and a lone molecule's thermal terms. So it would fill only with more of the inhibitor, or less of that gas."]}}, "SiO₂": {"form": "a layer of SiC₃H₉ from SiMe₃(NMe₂), held by Si–O bonds, in place of some of the face's H (SiMe₃(NMe₂) + H* → SiC₃H₉* + C₂H₇N)", "molecules_in_the_cell": 4, "molecules_per_nm2": 2.8, "height_Å": 3.1, "bonds_to_the_face": {"Si–O": {"for_each_molecule": 1.0, "mean_Å": 1.67}}, "share_of_the_face_hidden_from_above": 0.79, "widest_opening_from_above_Å": 3.2, "widest_opening_with_one_missing_Å": 5.1, "face's_protons_left_in_the_cell": {"O–H": 2}, "energy_of_adding_the_first_eV": {"r²SCAN+rVV10": -1.06, "rev-vdW-DF2": -0.97, "optB88-vdW": -1.11, "HSE06-D3(BJ)": -1.12, "ωB97M-V": -1.06, "spread": "0.15 eV (14%)"}, "loss_by_heat": {"equation": "C₃H₉OSi* + H* → C₃H₁₀OSi", "doubts": ["Some of these results are doubtful; see the notes after them."], "top_eV": {"r²SCAN+rVV10": 1.49, "rev-vdW-DF2": 1.39, "optB88-vdW": 1.46, "HSE06-D3(BJ)": 1.59, "ωB97M-V": 1.52, "spread": "0.20 eV (13%)"}, "reaction_energy_with_the_by_product_in_the_gas_eV": {"r²SCAN+rVV10": 2.16, "rev-vdW-DF2": 1.95, "optB88-vdW": 2.21, "HSE06-D3(BJ)": 2.31, "ωB97M-V": 2.17, "spread": "0.36 eV (17%)"}, "vibrations": "calculated and estimated", "log10_rate_per_molecule_per_second": {"r²SCAN+rVV10": [-1.4, 2.0, 4.1], "rev-vdW-DF2": [-0.4, 2.7, 4.7], "optB88-vdW": [-1.5, 2.2, 4.3], "HSE06-D3(BJ)": [-2.5, 1.3, 3.5], "ωB97M-V": [-1.7, 1.8, 3.9], "spread": [2.1, 1.4, 1.2]}, "notes_on_the_results": {"doubts": ["Its top has no imaginary vibration among the atoms that were moved, so it's very flat, or needs more of the face to move.", "A path with a saddle 0.28 eV lower was passed over, for its poorer product or its other stages.", "The step C₃H₉OSi* + H* → C₃H₁₀OSi uses up a cell's 2 remaining acidic H, so by itself it can take at most 2 of its 4 molecules, and only thins the layer.", "The layer is crowded, in that its weakest molecule gains 0.4 eV less than a lone one in r²SCAN+rVV10. Any one molecule's loss can relieve that, so a fast loss may only thin the layer."]}}, "loss_by_NH₃": {"equation": "C₃H₉Si* + NH₃ → C₃H₁₁NSi + H*", "doubts": ["Some of these results are doubtful; see the notes after them."], "top_eV": {"rev-vdW-DF2": 0.88, "optB88-vdW": 0.89, "HSE06-D3(BJ)": 0.94, "ωB97M-V": 0.94}, "reaction_energy_with_the_by_product_in_the_gas_eV": {"rev-vdW-DF2": 1.04, "optB88-vdW": 1.29, "HSE06-D3(BJ)": 1.15, "ωB97M-V": 1.1}, "vibrations": "calculated", "log10_rate_per_molecule_per_second": {"optB88-vdW": [-8.4, -6.3, -4.9], "HSE06-D3(BJ)": [-8.9, -6.7, -5.2], "ωB97M-V": [-8.9, -6.6, -5.2]}, "notes_on_the_results": {"doubts": ["The layer is crowded, in that its weakest molecule gains 0.4 eV less than a lone one in r²SCAN+rVV10. Any one molecule's loss can relieve that, so a fast loss may only thin the layer."]}}}}, "precursor_on_a_full_layer": {"Cu(111)": "It wasn't calculated, since this layer isn't shown to stay at any of these temperatures, by any of the methods.", "SiO₂": {"note": "These take the layer as given, though r²SCAN+rVV10 doesn't show it to stay at 400 or 550 °C.", "cell": "1.45 nm², with 149 atoms in the slab and its layer, 1×1 k-points and a cutoff of 540 eV", "whole_molecule": {"shortest_distances_Å": {"its Br to an inhibitor's H": 2.79}, "height_of_its_Ti_above_the_undisturbed_layer's_highest_heavy_atom_Å": 1.3, "bader_charge_of_the_bound_molecule_e": 0.02, "binding_energy_eV": {"r²SCAN+rVV10": -0.47, "rev-vdW-DF2": -0.41, "optB88-vdW": -0.66, "HSE06-D3(BJ)": -0.68, "ωB97M-V": -0.56, "spread": "0.27 eV (57%)"}, "vibrations": "estimated", "desorption": {"log10_rate_constant_per_second": {"r²SCAN+rVV10": ["at once", "at once", "at once"], "rev-vdW-DF2": ["at once", "at once", "at once"], "optB88-vdW": [11.8, 13.0, "at once"], "HSE06-D3(BJ)": [11.6, 12.8, "at once"], "ωB97M-V": [12.7, "at once", "at once"]}}}, "fastest_reaction_by_r²SCAN+rVV10_at_400_C": {"equation": "O–[C₃H₉Si]* + TiBr₄ → O–TiBr₃* + [C₃H₉Si]Br, where the inhibitor's group is in square brackets", "sort": "an attack across the Si–O bond that anchors the inhibitor", "lengths_at_its_top_Å": {"Si–O, parting": 2.43, "Si–Br, forming": 2.85, "Ti–O, forming": 1.99}, "barrier_eV": {"r²SCAN+rVV10": 1.99, "rev-vdW-DF2": 2.05, "optB88-vdW": 1.98, "HSE06-D3(BJ)": 2.03, "ωB97M-V": 1.85, "spread": "0.20 eV (10%)"}, "top_eV": {"r²SCAN+rVV10": 1.52, "rev-vdW-DF2": 1.64, "optB88-vdW": 1.32, "HSE06-D3(BJ)": 1.35, "ωB97M-V": 1.29, "spread": "0.35 eV (23%)"}, "reaction_energy_with_the_by_product_in_the_gas_eV": {"r²SCAN+rVV10": -0.16, "rev-vdW-DF2": 0.0, "optB88-vdW": -0.02, "HSE06-D3(BJ)": -0.34, "ωB97M-V": -0.29, "spread": "0.34 eV (212%)"}, "desorption_barrier_of_the_by_product_eV": "The products lie under 0.1 eV higher apart than where the path ended, which may be a strained state.", "vibrations": "estimated", "log10_prefactor_per_second_at_400_C": 12.1}, "log10_rate_of_the_fastest_reaction_per_site_per_second": {"r²SCAN+rVV10": [-16.1, -12.7, -10.5], "rev-vdW-DF2": [-17.2, -13.6, -11.2], "optB88-vdW": [-14.1, -11.2, -9.3], "HSE06-D3(BJ)": [-14.4, -11.4, -9.5], "ωB97M-V": [-13.8, -11.0, -9.1], "spread": [3.4, 2.6, 2.1]}, "other_reactions": [{"equation": "O–H* + TiBr₄ → O–TiBr₃* + HBr", "r²SCAN+rVV10": {"top_eV": 1.64, "reaction_energy_with_the_by_product_in_the_gas_eV": 0.93}}]}}, "precursor_on_a_layer_with_one_molecule_missing": {"Cu(111)": "It wasn't calculated, since this layer isn't shown to stay at any of these temperatures, by any of the methods.", "SiO₂": {"note": "These take the layer as given, though r²SCAN+rVV10 doesn't show it to stay at 400 or 550 °C.", "cell": "1.45 nm², with 137 atoms in the slab and its layer, 1×1 k-points and a cutoff of 540 eV", "whole_molecule": {"shortest_distances_Å": {"its Br to the face's Si": 3.62}, "height_of_its_Ti_above_the_undisturbed_layer's_highest_heavy_atom_Å": 0.7, "bader_charge_of_the_bound_molecule_e": 0.03, "binding_energy_eV": {"r²SCAN+rVV10": -0.5, "rev-vdW-DF2": -0.44, "optB88-vdW": -0.7, "HSE06-D3(BJ)": -0.73, "ωB97M-V": -0.59, "spread": "0.29 eV (58%)"}, "vibrations": "estimated", "desorption": {"log10_rate_constant_per_second": {"r²SCAN+rVV10": ["at once", "at once", "at once"], "rev-vdW-DF2": ["at once", "at once", "at once"], "optB88-vdW": [11.4, 12.7, "at once"], "HSE06-D3(BJ)": [11.1, 12.4, 13.2], "ωB97M-V": [12.5, "at once", "at once"]}}}, "fastest_reaction_by_r²SCAN+rVV10_at_400_C": {"equation": "O–H* + TiBr₄ → O–TiBr₃* + HBr", "sort": "exchange of its Br with the face's O–H", "lengths_at_its_top_Å": {"O–H, parting": 1.35, "H–Br, forming": 1.59, "Ti–O, forming": 1.93}, "barrier_eV": {"r²SCAN+rVV10": 0.82, "rev-vdW-DF2": 0.84, "optB88-vdW": 0.83, "HSE06-D3(BJ)": 0.87, "ωB97M-V": 0.91, "spread": "0.09 eV (11%)"}, "top_eV": {"r²SCAN+rVV10": 0.32, "rev-vdW-DF2": 0.4, "optB88-vdW": 0.13, "HSE06-D3(BJ)": 0.14, "ωB97M-V": 0.32, "spread": "0.27 eV (84%)"}, "reaction_energy_with_the_by_product_in_the_gas_eV": {"r²SCAN+rVV10": 0.24, "rev-vdW-DF2": 0.28, "optB88-vdW": 0.08, "HSE06-D3(BJ)": 0.03, "ωB97M-V": 0.05, "spread": "0.25 eV (104%)"}, "desorption_barrier_of_the_by_product_eV": {"r²SCAN+rVV10": 0.35, "rev-vdW-DF2": 0.3, "optB88-vdW": 0.38, "HSE06-D3(BJ)": 0.36, "ωB97M-V": 0.3, "spread": "0.08 eV (23%)"}, "vibrations": "calculated and from the clean face and estimated", "log10_prefactor_per_second_at_400_C": 12.8}, "log10_rate_of_the_fastest_reaction_per_site_per_second": {"r²SCAN+rVV10": [-2.9, -2.3, -1.9], "rev-vdW-DF2": [-3.7, -2.9, -2.4], "optB88-vdW": [-1.1, -0.9, -0.8], "HSE06-D3(BJ)": [-1.2, -1.0, -0.9], "ωB97M-V": [-3.0, -2.4, -2.0], "spread": [2.6, 2.0, 1.6]}, "other_reactions": [{"equation": "O–[C₃H₉Si]* + TiBr₄ → O–TiBr₃* + [C₃H₉Si]Br, where the inhibitor's group is in square brackets", "r²SCAN+rVV10": {"top_eV": 1.45, "reaction_energy_with_the_by_product_in_the_gas_eV": 0.12}}]}}, "comparison": {"about": "These are calculated steps on ideal slabs, and no forecast of whether or where a film grows, even where the methods agree. A rule that we built on such steps called 22 of 50 published cases of selective deposition rightly (44%), where always saying “no selectivity” gets 25. What follows comes from the same states as the rates above. The precursor's uptake is how often an empty site gains it for at least a second. Where the bound molecule stays that long, every collision is assumed to count, less any that a calculated saddle before that state turns back. Otherwise it's the collisions times the chance of its likeliest reaction that leaves its central atom there. It has a range where a product can fall back or carry that atom off, or where the whole molecule, if it ignored its neighbours, would fill most sites but leaves within a second, as the further step that uses that state up takes a second or no time. Where r²SCAN+rVV10 has a by-product leave within that second, its calculated exit is the further step, and gives no range. By our own criterion the inhibitor stays where a lone molecule takes the layer's form within 100 s at 100 Pa, and then can't return to the gas within a second. A form that loses an H to a metal, or an acidic one to a bare metallic nitride's N or a metal's adsorbed O (whose hop to the metal is assumed), stays instead unless it's over 0.2 eV uphill in free energy, with that H adsorbed or gone as H₂ at 0.1 Pa, and always where we lack the H's energy. The layer is then taken to be complete, unless heat removes one of its molecules, or takes one over the top of a scission on a metal (other than a β hydrogen's), within a second, which may only thin it, and the precursor then has no rate. Nor has it where a form that wouldn't last crosses such a top, or loses one of two fragments other than H, sooner than it returns to the gas. Otherwise, where no form stays the surface is taken to be clean, though a few molecules may still break there, and where only another form does, whose layer wasn't calculated, the precursor has no rate. A layer is full by our own cut-off on what a further molecule gains, and a missing molecule's site is as it was before the inhibitor came. Further bonds, cross-links and reactions of a molecule's leftover ligands are left out, and only a few sorts of loss were searched. A form that has given off a by-product is assumed not to return, though on a hydroxylated oxide it might, by taking a neighbouring OH's proton.", "the_inhibitor's_fate": {"Cu(111)": {"r²SCAN+rVV10": ["doesn't stay", "doesn't stay", "doesn't stay"], "rev-vdW-DF2": ["doesn't stay", "doesn't stay", "doesn't stay"], "optB88-vdW": ["doesn't stay", "doesn't stay", "doesn't stay"]}, "SiO₂": {"r²SCAN+rVV10": ["stays", "is thinned by heat", "is thinned by heat"], "rev-vdW-DF2": ["stays", "is thinned by heat", "is thinned by heat"], "optB88-vdW": ["stays", "is thinned by heat", "is thinned by heat"], "HSE06-D3(BJ)": ["stays", "is thinned by heat", "is thinned by heat"], "ωB97M-V": ["stays", "is thinned by heat", "is thinned by heat"]}}, "log10_of_the_precursor's_uptake_on_Cu(111)_over_that_on_SiO₂": {"without the inhibitor": {"r²SCAN+rVV10": [2.7, "0.9 to 3.2", "-1.3 to 3.4"], "rev-vdW-DF2": ["-0.4 to 4.0", "-2.9 to 4.2", "-4.4 to 4.2"], "optB88-vdW": ["-1.4 to 2.7", "-3.6 to 3.1", "-5.0 to 3.4"], "spread": [4.1, 4.5, 3.7]}}, "at_400_C": {"the inhibitor": "By r²SCAN+rVV10, on Cu(111) the inhibitor doesn't stay, and on SiO₂ it is thinned by heat. On SiO₂ the inhibitor's own barrier is rough, as its top is no saddle. On SiO₂ heat removes a better-held molecule of the layer in very roughly 10^-2 s (C₃H₉OSi* + H* → C₃H₁₀OSi, +2.2 eV), but that uses up the acidic H, and so only thins it. What that leaves can differ from the calculated gap.", "without the inhibitor": "By r²SCAN+rVV10, on Cu(111) the precursor is taken up by reacting (TiBr₄ → TiBr₃* + Br*), at about 10^2 s⁻¹, or at about 10^4 s⁻¹ if the whole molecule, which fills most sites but leaves within a second, is used up at once. On Cu(111) that uptake is an empty site's, but most sites hold the whole molecule, and so react at about 10^1 s⁻¹. On Cu(111) that reaction may have an easier way than the one that is given, so the rate may be too low. On SiO₂ the precursor is taken up by reacting (O–H* + TiBr₄ → O–TiBr₃* + HBr), at about 10^1 s⁻¹. On SiO₂ part of that reaction's way has no calculated top, so the rate may be too high. On SiO₂ that reaction may have an easier way than the one that is given, so the rate may be too low. Its calculated uptake is left undecided between the two by all 3 methods. It's over 1 s⁻¹ on both by r²SCAN+rVV10."}}}